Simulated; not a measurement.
{"formula": "SrZn2Br6", "space_group": "C2/c", "property": "spin–orbit splittings at the band edges", "method": {"name": "r²SCAN with spin–orbit coupling", "program": "dft", "known_error": "In our tests on 11 semiconductors with no atom heavier than tellurium, r²SCAN's split-off energies were typically 5% under the measured ones (in Carrier and Wei, arXiv:cond-mat/0403409), while its gaps are usually too narrow, and its spin splittings have had only one test against measurement (Sakano et al., arXiv:1205.3005)."}, "notes": ["The bands, and so the gap, were made self-consistent with spin–orbit coupling, with no atom moved.", "The crystal has an inversion, which with time reversal keeps every level twofold, so no band's spins are split.", "The remaining notes are on the crystal's structure and ground state.", "The gap of a halide in r²SCAN+rVV10 is typically 25 to 35% too narrow, by our tests."], "values": {"r²SCAN_gap_without_the_coupling_eV": 4.02, "r²SCAN_gap_with_the_coupling_eV": 3.93, "valence_top_at": "Γ", "conduction_bottom_at": "Γ", "valence_spin_splitting_meV": 0, "valence_spin_splitting_coefficient_α_eV_Å": 0, "conduction_spin_splitting_meV": 0, "conduction_spin_splitting_coefficient_α_eV_Å": 0}, "structure": {"cell": {"a": 13.556, "b": 12.402, "c": 6.963, "beta": 102.84}, "sites": [["Sr", "4e", 0, 0.1258, 0.25], ["Zn", "8f", 0.1918, 0.4269, 0.2776], ["Br", "8f", 0.1228, 0.0762, 0.6623], ["Br", "8f", 0.1299, 0.2743, 0.0819], ["Br", "8f", 0.1385, 0.4118, 0.5857]], "relaxed_in": "r²SCAN+rVV10", "starting_structure": "a calculated one from the Alexandria database"}, "ground_state": {"method": "r²SCAN+rVV10", "program": "dft", "energy_above_hull_meV_per_atom": 47, "magnetic_order": "none"}, "notes_on_the_results": {"notes": ["Without the coupling, neither edge is a threefold level that lies clear of the other bands, so no split-off energy is given."]}, "run_times": {"this_property": ["r²SCAN single point (18 atoms, 24 k-points): 17 s on 4 vCPUs (Intel Xeon).", "r²SCAN single point (18 atoms, 75 k-points): 14 s on 16 vCPUs (Intel Xeon).", "r²SCAN single point with band energies, 2 runs (18 atoms, 24 k-points): 14 s (bands at 34 k-points) and 25 s (bands at 58 k-points) on 16 vCPUs (Intel Xeon).", "r²SCAN+SOC single point with band energies (18 atoms, 24 k-points, with a search for the band edges over many further k-points): 31 s on 16 vCPUs (Intel Xeon).", "Together these used 24 vCPU-minutes."]}}